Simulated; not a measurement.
{"formula": "WFeRuIr", "space_group": "Pmmm", "property": "Mössbauer parameters", "of": {"nucleus": "99Ru"}, "method": {"name": "r²SCAN", "program": "dft", "known_error": "In our tests its isomer shifts missed 11 measured ones by 0.06 mm/s on average, of a range of 1.9."}, "notes": ["The parameters are for atoms at rest. Velocities are for the γ ray of 89.4 keV. The coupling is eQVzz, for the excited level's tabulated quadrupole moment Q of +231 mb (Stone, IAEA, INDC(NDS)-0833, 2021).", "The hyperfine field rests on the calculated magnetic order, leaves out its orbital and dipolar parts, which can be as large, and isn't given as a value. In our tests on two oxides, with parallel spins, it was 0.9 and 2.9 times the measured one.", "The isomer shift is against Ru metal, from the density at the nucleus by a straight line that is fitted to the measured shifts of 11 sites. Four of those are complex ions, which we calculated in salts of our own choice. We haven't compared this nucleus's calculated couplings with measured ones.", "Spin–orbit coupling is left out, which can move the gradients at and beside W and Ir. In our tests it moved some heavy elements' by next to nothing, and Bi's in Bi₂Se₃ by over half.", "The gradients are those of the magnetic state, whose order, uneven filling of the orbitals or slight distortion can give a site a gradient or an asymmetry that the structure's symmetry forbids.", "The remaining notes are on the crystal's structure and ground state.", "r²SCAN puts the magnetic metals Cr, Fe and Co too low in energy beside many of their compounds, so one that has been made can seem unstable, most of all where that element is among its competing phases.", "r²SCAN can give a metal moments that are too large, or that the real one lacks, and can choose the wrong order."], "caution": "The crystal's structure or ground state is in some doubt; see the notes after the results.", "values": {"sites": {"Ru": {"isomer_shift_mm_per_s": -0.05, "quadrupole_coupling_mm_per_s": 0.35, "Vzz_1e21_V_per_m2": 4.5, "asymmetry": 0.24, "Vzz_axis": "along a", "contact_hyperfine_field_T": null}}}, "structure": {"cell": {"a": 3.647, "b": 3.848, "c": 3.943}, "sites": [["W", "1a", 0, 0, 0], ["Fe", "1g", 0, 0.5, 0.5], ["Ru", "1f", 0.5, 0.5, 0], ["Ir", "1d", 0.5, 0, 0.5]], "relaxed_in": "r²SCAN", "starting_structure": "a calculated one from the Alexandria database"}, "ground_state": {"method": "r²SCAN", "program": "dft", "energy_above_hull_meV_per_atom": 142, "magnetic_order": "antiferromagnetic"}, "notes_on_the_results": {"notes": ["At Ru the calculation gives a contact hyperfine field of zero.", "By Löwdin's projections, Ru's d orbitals hold 7.37 electrons, and dxy + dx²−y² − (dxz + dyz)/2 − dz² is −0.01, with z along the axis of Vzz. These counts move charge from anions to cations, so they compare only between sites with like neighbours, and to about 0.03 electron. A positive imbalance makes Vzz more positive, but uneven p orbitals, which aren't counted, often outweigh it.", "The remaining notes are on the crystal's structure and ground state.", "Against the structure on which the magnetic orders were first compared, the lowest one's relaxation strains the crystal by up to 1.7%."]}, "run_times": {"this_property": ["r²SCAN single point with electric field gradients, 2 runs (8 atoms, spin-polarised): 78 s (1,728 k-points) and 2.7 min (3,564 k-points) on 16 vCPUs (Intel Xeon).", "r²SCAN single point (8 atoms, 1,872 k-points, spin-polarised): 2.0 min on 16 vCPUs (Intel Xeon).", "Together these used 97 vCPU-minutes."]}}